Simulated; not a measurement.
{"conductor": "TiSi2 (C54)", "space_group": "Fddd", "boundary": "(101) twin boundary", "disorientation_deg": 59, "guest": "O as an interstitial", "series": ["The resistance that guests add to the (101) twin boundary of TiSi2 (C54)", "The resistance that O adds to conductors' grain boundaries"], "method": "Landauer transmission at zero bias between two semi-infinite perfect crystals, from plane-wave PAW DFT in our DFT code, in r²SCAN, PBEsol and LAK (the meta-GGA of Lebeda, Aschebrock and Kümmel), all on one structure. The junction's potential comes from a slab of 139 atoms, with about 15 Å or more of each crystal, k-points that span 38 Å or more, a Gaussian smearing of 0.1 eV and no search for lower electronic states. Each crystal's potential comes from a bulk run of its own. The plane waves fade out smoothly around 540 eV in r²SCAN, 510 eV in PBEsol and 570 eV in LAK. The conductance per area, G, is averaged over the electrons' energies at 300 K, with the atoms at rest, and is summed over 750 inequivalent k-points in r²SCAN, which the program refined. With G₁ and G₂ the perfect crystals' ballistic conductances, the specific resistance is 1/G − (1/G₁ + 1/G₂)/2, a formula that takes the arriving electrons' directions to be randomised. 1 fΩ m² is 10⁻¹⁵ Ω m². Those sizes and methods are of the cell with 2.49 guests per nm². The clean boundary has the same cutoffs, in its own repeat.", "structure_found_by": "The clean boundary is flat, ordered and at 0 K. 928 trials on interatomic potentials, ranked by the learned potential PET-MAD, proposed its forms, at the crystal's own composition. r²SCAN relaxed the best in a periodic bicrystal, whose boundaries are about 14 Å apart, and this is the lowest that ended soundly, or the simplest that ties with it. It was then set between two perfect crystals at r²SCAN's lattice, which were held at the offset of that bicrystal's grains, and r²SCAN relaxed the 19 Å between them again, in a slab with about 7 Å or more of each. At 1.24 guests per nm², a learned potential proposed the guest's sites, r²SCAN relaxed 6 of them, and the lowest sound one was taken. Each denser cell starts from that site in a smaller repeat, with no new search, so it needn't be the lowest form at its coverage, and whether it would form wasn't calculated. Every cell was relaxed as a bicrystal with guests at one of its two boundaries, whose grains could part and slide, and then between perfect crystals as the clean one was. The guests are an ordered array, and not a random one. The dilute guest had no moment over 0.1 μB, so no cell has spin.", "tests": "On 15 ordered grain boundaries in 11 conductors, 25 Å of each crystal in the slab changed the resistance by at most 0.5%. Relaxing a region about 10 Å thicker around each of those boundaries changed its resistance by at most 2%. As a second code, SIESTA with TBtrans repeated 200 of our smaller ordered boundaries in PBEsol, on the same structures and by the same formula. Of those, 95 had a guest, and 183 were drawn at random. It gave no result on 2 more. Our DFT code's whole resistance differed from SIESTA's by a median 1.3%, and by at most 20%. In seven null tests, in which the guest was the host's own atom in a shaken supercell, the resistance came within 1.5% of the clean boundary's, and our margin for a real change is twice that. Without the refined run, what the guests add in the main method moved by a median 0.2% of the clean boundary's resistance, and by at most 3%, in 51 cells of 19 cases. A null test at copper's coherent twin was then 3.6% off, so without that run the margin is 7% at a boundary that reflects under a tenth.", "lab_check": "We found no usable measurement of what a known amount of an impurity adds to a boundary's resistance. On elemental metals' clean boundaries this method missed its lab check, as in earlier studies, since real polycrystals resisted up to several times as much.", "the_dilute_site": {"about": "In r²SCAN, PBEsol and RPBE, on r²SCAN's structures, scaled to each method's lattice, at a fixed length and at 0 K. A negative energy favours the boundary over the guest's lowest such site in the bulk. In 20 tests, twice the area moved such an energy by about 0.04 eV on average (3 to 6% of the mean size), and by 0.2 eV at most. The lab check above isn't of these energies.", "sort": "an added atom", "distance_from_the_boundary's_plane_A": 0.0, "segregation_energy_eV": {"r²SCAN": -0.46, "PBEsol": -0.37, "RPBE": -0.39}}, "by_coverage": [{"guests_per_nm2": 1.24, "guests'_spacing_along_their_rows_and_between_those_A": [9.6, 8.4], "doubts": ["Some of these results are doubtful; see the notes after them."], "results": {"r²SCAN": {"specific_resistance_fOhm_m2": 1.09, "conductance_per_fOhm_m2": 0.3779, "perfect_crystal's_ballistic_conductance_per_fOhm_m2": 0.643, "percent_of_channels_reflected": 41.3, "program's_estimate_of_the_k_sum's_error_in_the_conductance_percent": 0.8}, "PBEsol": {"specific_resistance_fOhm_m2": 1.1, "conductance_per_fOhm_m2": 0.3762, "perfect_crystal's_ballistic_conductance_per_fOhm_m2": 0.643, "percent_of_channels_reflected": 41.5, "program's_estimate_of_the_k_sum's_error_in_the_conductance_percent": 0.7}, "LAK": {"specific_resistance_fOhm_m2": 1.07, "conductance_per_fOhm_m2": 0.3821, "perfect_crystal's_ballistic_conductance_per_fOhm_m2": 0.647, "percent_of_channels_reflected": 40.9, "program's_estimate_of_the_k_sum's_error_in_the_conductance_percent": 0.8}}, "clean_boundary's_specific_resistance_fOhm_m2": {"r²SCAN": 0.982, "PBEsol": 0.97, "LAK": 0.965}, "added_resistance_fOhm_m2": {"r²SCAN": 0.11, "PBEsol": 0.133, "LAK": 0.106}, "added_as_percent_of_the_clean": {"r²SCAN": 11, "PBEsol": 14, "LAK": 11}, "agreement": "All 3 methods with a value have it raise the resistance, by 11% to 14%.", "in_r²SCAN": {"guest's_neighbours_within_1.25_times_its_shortest_bonds_A": {"Si": [1.67, 1.73]}, "widening_over_the_clean_boundary_A": 0.09, "grains'_slide_from_the_start_A": 0.0, "largest_change_in_a_distance_under_3.5_A_from_the_start_A": 0.02, "guest's_Bader_charge_e": -1.75}, "notes_on_the_results": {"doubts": ["In r²SCAN and PBEsol and LAK this cell or the clean one lacks the second, refined self-consistent run, so their difference is less sure."]}}, {"guests_per_nm2": 2.49, "guests'_spacing_along_their_rows_and_between_those_A": [4.9, 8.2], "doubts": ["Some of these results are doubtful; see the notes after them."], "results": {"r²SCAN": {"specific_resistance_fOhm_m2": 1.33, "conductance_per_fOhm_m2": 0.3471, "perfect_crystal's_ballistic_conductance_per_fOhm_m2": 0.643, "percent_of_channels_reflected": 46.0, "program's_estimate_of_the_k_sum's_error_in_the_conductance_percent": 0.6}, "PBEsol": {"specific_resistance_fOhm_m2": 1.33, "conductance_per_fOhm_m2": 0.3463, "perfect_crystal's_ballistic_conductance_per_fOhm_m2": 0.643, "percent_of_channels_reflected": 46.2, "program's_estimate_of_the_k_sum's_error_in_the_conductance_percent": 0.6}, "LAK": {"specific_resistance_fOhm_m2": 1.3, "conductance_per_fOhm_m2": 0.3514, "perfect_crystal's_ballistic_conductance_per_fOhm_m2": 0.647, "percent_of_channels_reflected": 45.7, "program's_estimate_of_the_k_sum's_error_in_the_conductance_percent": 0.6}}, "clean_boundary's_specific_resistance_fOhm_m2": {"r²SCAN": 0.982, "PBEsol": 0.97, "LAK": 0.965}, "added_resistance_fOhm_m2": {"r²SCAN": 0.344, "PBEsol": 0.363, "LAK": 0.335}, "added_as_percent_of_the_clean": {"r²SCAN": 35, "PBEsol": 37, "LAK": 35}, "agreement": "All 3 methods with a value have it raise the resistance, by 35% to 37%.", "in_r²SCAN": {"guest's_neighbours_within_1.25_times_its_shortest_bonds_A": {"Si": [1.65, 1.71]}, "widening_over_the_clean_boundary_A": 0.16, "grains'_slide_from_the_start_A": 0.01, "largest_change_in_a_distance_under_3.5_A_from_the_start_A": 0.19, "guest's_Bader_charge_e": -1.77}, "notes_on_the_results": {"doubts": ["In r²SCAN and PBEsol and LAK this cell or the clean one lacks the second, refined self-consistent run, so their difference is less sure."]}}], "the_boundary": {"about": "In r²SCAN, for the clean boundary in the periodic bicrystal. A bond joins unlike atoms within 3.47 Å. An atom is disturbed if its neighbours lie, as a root mean square, over a tenth of the shortest bond from their places in either grain.", "lattice_constants_A": [4.779, 8.228, 8.521], "energy_J_m2": 0.306, "excess_volume_A3_per_A2": -0.12, "repeat's_area_A2": 40.2, "the_boundary's_plane_is": "a mirror", "disturbed_atoms_per_nm2": 14.9, "net_bonds_missing_per_nm2": 0.0, "shortest_distances_A": {"bicrystal": {"Si–Si": 2.5, "Si–Ti": 2.52, "Ti–Ti": 3.14}, "bulk": {"Si–Si": 2.52, "Si–Ti": 2.55, "Ti–Ti": 3.19}}}, "structure_at_2.49_guests_per_nm2": {"guest's_place_among_the_atoms_between_counted_from_0": 30, "repeat_in_the_plane_A": [[8.228, 0.0, 0.0], [0.0, 4.885, 0.0]], "lower_crystal": {"fills_the_heights_below_A": 5.151, "vectors_A": [[0.0, 4.885, 0.0], [-8.228, 0.0, 0.0], [4.114, -1.1688, 2.0841]], "atoms_A": [["Ti", 9.258, 6.794, 10.361], ["Ti", 7.201, 5.521, 8.277], ["Si", 3.807, 4.247, 6.193], ["Si", 6.481, 4.247, 6.193], ["Si", 4.424, 5.521, 8.277], ["Si", 9.978, 5.521, 8.277]]}, "atoms_between_A": [["Ti", 1.027, 4.245, 6.19], ["Ti", 3.09, 1.802, 6.19], ["Si", 0.314, 1.803, 6.187], ["Si", 5.862, 1.806, 6.19], ["Si", 3.802, 4.244, 6.184], ["Si", 6.484, 4.249, 6.191], ["Si", 2.365, 3.081, 8.27], ["Si", 4.428, 0.631, 8.264], ["Si", 1.75, 0.639, 8.274], ["Si", 7.924, 3.076, 8.272], ["Ti", 5.146, 3.073, 8.273], ["Ti", 7.204, 0.634, 8.28], ["Si", 3.802, 1.904, 10.335], ["Si", 5.874, 4.35, 10.34], ["Ti", 3.084, 4.349, 10.359], ["Ti", 1.03, 1.915, 10.362], ["Si", 6.488, 1.914, 10.361], ["Si", 0.312, 4.355, 10.362], ["Ti", 5.149, 0.712, 12.406], ["Si", 4.388, 3.172, 12.417], ["Si", 2.356, 0.756, 12.426], ["Si", 1.763, 3.197, 12.442], ["Si", 7.93, 0.748, 12.462], ["Ti", 7.172, 3.181, 12.48], ["Si", 0.494, 2.058, 14.55], ["Si", 6.765, 0.007, 14.55], ["Ti", 1.124, 4.494, 14.55], ["Si", 5.406, 1.933, 14.55], ["Si", 3.781, 4.469, 14.551], ["Ti", 3.016, 2.009, 14.55], ["O", 6.452, 3.215, 14.551], ["Ti", 7.171, 3.181, 16.621], ["Si", 7.929, 0.748, 16.638], ["Si", 1.762, 3.197, 16.658], ["Si", 2.356, 0.756, 16.675], ["Si", 4.388, 3.172, 16.684], ["Ti", 5.148, 0.712, 16.695], ["Si", 0.312, 4.355, 18.739], ["Si", 6.488, 1.914, 18.74], ["Ti", 1.03, 1.915, 18.738], ["Ti", 3.084, 4.349, 18.742], ["Si", 5.874, 4.35, 18.761], ["Si", 3.802, 1.904, 18.766], ["Ti", 7.204, 0.635, 20.821], ["Ti", 5.146, 3.073, 20.828], ["Si", 7.924, 3.077, 20.829], ["Si", 1.75, 0.639, 20.827], ["Si", 4.428, 0.631, 20.836], ["Si", 2.365, 3.082, 20.831], ["Ti", 3.09, 1.802, 22.911], ["Ti", 1.027, 4.245, 22.911], ["Si", 3.802, 4.244, 22.917], ["Si", 6.484, 4.249, 22.91], ["Si", 0.314, 1.803, 22.914], ["Si", 5.862, 1.806, 22.911]], "upper_crystal": {"fills_the_heights_above_A": 23.95, "vectors_A": [[0.0, -4.885, 0.0], [8.228, 0.0, 0.0], [-4.114, 1.1688, 2.0841]], "atoms_A": [["Ti", 3.087, 1.805, 22.908], ["Ti", 5.144, 3.078, 20.824], ["Si", 8.539, 4.352, 18.74], ["Si", 5.864, 4.352, 18.74], ["Si", 7.921, 3.078, 20.824], ["Si", 2.368, 3.078, 20.824]]}}, "run_times": ["r²SCAN relaxation between two leads, in our DFT code (90 atoms): 9 s on one H200.", "r²SCAN relaxation of a bicrystal and its third vector, in our DFT code, 4 runs (84 to 169 atoms): 41 to 302 s each on 32 vCPUs (AMD EPYC 9755).", "r²SCAN relaxation between two leads, in our DFT code, 2 runs (91 to 181 atoms): 193 to 309 s each on 32 vCPUs (AMD EPYC 9755).", "r²SCAN transmission in our DFT code, 3 runs (138 to 277 atoms): 67 to 262 s each on one H100.", "PBEsol transmission in our DFT code, 3 runs (138 to 277 atoms): 63 to 268 s each on one H100.", "LAK transmission in our DFT code, 3 runs (138 to 277 atoms): 87 to 328 s each on one H100."]}